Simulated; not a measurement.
{"formula": "Co2Pd2O7", "space_group": "Fd-3m", "property": "magnetic ground state among collinear orders", "method": {"name": "r²SCAN+U (U = 2.3 eV on Co)", "program": "dft", "known_error": "On oxides and halides with a U in our tests, it told rightly whether a magnet has a net moment or is an antiferromagnet in 158 of 184, missed measured ordered moments by 0.3 μB on average, and gave an order to 10 of 11 that really have none. Its competing phases and elements may have used any of our builds. Put on one zero, their energies agreed within 0.13 meV per atom in nine of ten, but about one magnetic run in fifty ended in another state."}, "notes": ["The moments are spins alone, and a site's is that within a sphere whose radius is about 0.4 of its atom's shortest bond.", "A label such as O1 counts that element's sites, in the structure's order.", "The polarisation is averaged over about 0.1 eV."], "caution": "Some of these results are doubtful; see the notes after them.", "values": {"magnetic_order": "ferromagnetic", "kind_of_order_is_decided_in_this_method": true, "net_moment_μB_per_formula_unit": 4.0, "magnetisation_T": 0.42, "site_moments_μB": {"Co": 2.36, "Pd": -0.04, "O1": -0.4, "O2": -0.08}, "spin_polarisation_at_fermi_level_percent": 100, "whole_band_gap_of_the_insulating_spin_eV": 2.16, "list_of_orders": [{"order": "parallel spins", "energy_meV_per_magnetic_atom": 0}, {"order": "spins opposed in 1/4 of the Co–Co pairs at 3.40 Å and half at 5.89 Å", "energy_meV_per_magnetic_atom": 49}, {"order": "spins opposed in 1/3 of the Co–Co pairs at 3.40 Å and 2/3 at 5.89 Å", "energy_meV_per_magnetic_atom": 74}, {"order": "spins opposed in 2/3 of the Co–Co pairs at 3.40 Å and 1/3 at 5.89 Å", "energy_meV_per_magnetic_atom": 107}]}, "structure": {"origin_choice": 2, "cell": {"a": 9.625}, "sites": [["Co", "16c", 0, 0, 0], ["Pd", "16d", 0.5, 0.5, 0.5], ["O", "8a", 0.125, 0.125, 0.125], ["O", "48f", 0.3997, 0.125, 0.125]], "relaxed_in": "r²SCAN+U (U = 2.3 eV on Co)", "starting_structure": "a calculated one from the Alexandria database"}, "ground_state": {"method": "r²SCAN+U", "program": "dft", "energy_above_hull_meV_per_atom": 136}, "notes_on_the_results": {"notes": ["By their coarse meshes of k-points, the list's energies can be several meV off.", "This is the lowest state found from 11 collinear starts. The list's distances and energies, per Co, are from rougher runs with fewer k-points, on the structure relaxed from parallel spins. With the two compared states relaxed and with the full k-points, the best other state lies 47 meV per Co higher. The list leaves out further states, from +128 up.", "The Co ions lie on a symmetry axis and, by a rough count from the net moment, may have their d level partly filled, and no run started from a Jahn–Teller distortion that alternates from ion to ion. So r²SCAN+U could have missed a gap that needs such a distortion, or an order of the orbitals or charges.", "The electrons with a U may settle in several states, and this is the lowest that a search found in this cell.", "It is a half-metal, with its gap in the minority spin.", "The crystal comes out as a metal with its U, which suits insulators: a U favours moments, and an order of charges or orbitals that would open a gap can be missed."]}}